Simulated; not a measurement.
{"formula": "BaSr2Ca2", "space_group": "P4/mbm", "property": "plasma frequency and Fermi velocity", "method": {"name": "r²SCAN", "program": "The DFT code and BoltzTraP2 26.3.1", "known_error": "In our tests on 28 metals, its plasma frequencies missed the measured ones by 13% in the median and were mostly too high, most of all in the magnets Fe and FeSn, at 1.7 and 2.6 times the measured."}, "notes": ["BoltzTraP2 interpolated the bands from 1074 irreducible k-points. The sums over the Fermi surface are at 300 K, without spin–orbit coupling. The plasma frequency is Drude's, unscreened. All electrons are taken to have one mean free path λ, which isn't calculated. Correlations that make electrons heavier are left out.", "These are the figures of the magnetic order that is given, and can change much with that order."], "caution": "The crystal's structure or ground state is in some doubt; see the notes after the results.", "structure": {"cell": {"a": 11.14, "c": 4.386}, "sites": [["Ba", "2a", 0, 0, 0], ["Sr", "4h", 0.1692, 0.6692, 0.5], ["Ca", "4g", 0.3752, 0.8752, 0]], "relaxed_in": "r²SCAN", "starting_structure": "a calculated one from the Alexandria database"}, "values": {"plasma_frequency_eV": 1.46, "rms_fermi_velocity_1e5_m_per_s": 2.18, "resistivity_times_mean_free_path_1e-16_ohm_m2": 55.5, "lowest_plasma_frequency_eV": 1.19, "highest_plasma_frequency_eV": 1.58, "resistivity_times_mean_free_path_along_best_axis_1e-16_ohm_m2": 49.2, "resistivity_times_mean_free_path_along_worst_axis_1e-16_ohm_m2": 74.1}, "ground_state": {"method": "r²SCAN", "program": "dft", "energy_above_hull_meV_per_atom": 57, "magnetic_order": "ferromagnetic"}, "notes_on_the_results": {"notes": ["The plasma frequency is 1.58 eV in the ab plane and 1.19 along c, with a root mean square of 1.46.", "The resistivity times λ is 49.2 × 10⁻¹⁶ Ω m² in the ab plane and 74.1 along c, with a harmonic mean of 55.5.", "The mean plasma frequency is 1.02 eV for the majority spin and 1.04 eV for the minority spin, which add in squares. In these sums the two spins have 0.44 and 0.49 states per eV and atom, with root-mean-square velocities of 2.22 and 2.14 × 10⁵ m/s. With one relaxation time, the current's spin polarisation is 2%, in favour of the minority spin.", "The remaining notes are on the crystal's structure and ground state.", "DFT often gives a metal weak moments that the real one lacks, so this one's may not be real.", "In its magnetic order, a distortion shifts atoms by up to 0.09 Å, which is averaged out in the structure that is given."]}, "run_times": {"this_property": ["r²SCAN single point with band energies, 10 runs (10 atoms, 192 k-points, spin-polarised): from 51 s (bands at 24 k-points) to 1.7 min (bands at 320 k-points) on 16 vCPUs, summing to 14 min.", "BoltzTraP2, band interpolation and Boltzmann transport, 5 runs (10 atoms): from 3 s (22 bands, 151 irreducible k-points) to 10 s (22 bands, 1,074 irreducible k-points) on 4 vCPUs (AMD EPYC), summing to 25 s.", "Together these used 3.8 vCPU-hours."]}}